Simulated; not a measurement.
{"series": "Permittivity and gap: perovskite SrZrO₃ with 1 Zn for Zr and 2 M for Zr in 8 formula units, in the lowest arrangement found, stress-free", "what_changes": "M", "about": "These values are gathered from the members' own records, and the series may have further members that aren't given here. A pair of members is compared in the methods that have both. The methods disagree on it if two put it in opposite orders, each by more than any stated margin, and it's otherwise too close to tell if one is within that margin. Signs are counted likewise. A percentage is null where the mean size is within the margin. Agreement between methods doesn't show that they're right.", "quantities": [{"quantity": "1000 over the mean static permittivity", "methods_and_checks": ["DFT in VASP at 0 K, in small ordered cells, from structures that the learned potential PET-MAD proposed. Each functional has its own relaxations. A ferroelectric cell's permittivity is that of one frozen domain. So a dopant or strain that makes it more polar can lower it here, and yet raise it at room temperature, by bringing the Curie point nearer. No such permittivity has a check against measurements. Of the checks against measurements that bear on such cells, r²SCAN+rVV10 passed 2 and missed 1, as the members' records say. It missed the check of changes with doping and alloying. A doped cell is one arrangement in one shape of cell, either of which can decide the sign of a change."], "members": [{"member": "Nb", "note": "As the cell repeats, its added Zn and Nb atoms form endless sheets of sites under 4 Å apart.", "r²SCAN+rVV10": 21.7, "PBEsol": 20.1, "LDA": 24.0}, {"member": "Ta", "note": "As the cell repeats, its added Zn and Ta atoms form endless sheets of sites under 4 Å apart.", "r²SCAN+rVV10": 25.7, "PBEsol": 23.8, "LDA": 26.8}], "agreement": {"margin": 0.4, "all methods": {"on_each_member's_sign": {"agree": 2, "disagree": 0}, "on_each_pair's_order": {"agree": 1, "disagree": 0}}, "PBEsol against r²SCAN+rVV10": {"on_each_member's_sign": {"agree": 2, "disagree": 0}, "on_each_pair's_order": {"agree": 1, "disagree": 0}, "mean_difference": -1.75, "mean_absolute_difference_as_percent_of_the_mean_size": 7.4, "mean_absolute_difference_in_changes_between_members_as_percent_of_their_mean_size": 7.5}, "LDA against r²SCAN+rVV10": {"on_each_member's_sign": {"agree": 2, "disagree": 0}, "on_each_pair's_order": {"agree": 1, "disagree": 0}, "mean_difference": 1.7, "mean_absolute_difference_as_percent_of_the_mean_size": 7.2, "mean_absolute_difference_in_changes_between_members_as_percent_of_their_mean_size": 30.0}}}, {"quantity": "the permittivity between fields of ±1 MV/cm along the most polarisable axis", "methods_and_checks": ["DFT in VASP at 0 K, in small ordered cells, from structures that the learned potential PET-MAD proposed. Each functional has its own relaxations. For such cells it has no check against measurements. A doped cell is one arrangement in one shape of cell, either of which can decide the sign of a change."], "members": [{"member": "Nb", "note": "As the cell repeats, its added Zn and Nb atoms form endless sheets of sites under 4 Å apart.", "r²SCAN+rVV10": 46.3, "PBEsol": 51.0, "LDA": 43.3}, {"member": "Ta", "note": "As the cell repeats, its added Zn and Ta atoms form endless sheets of sites under 4 Å apart.", "r²SCAN+rVV10": 39.9, "PBEsol": 43.9, "LDA": 38.9}], "agreement": {"margin": 1.3, "all methods": {"on_each_member's_sign": {"agree": 2, "disagree": 0}, "on_each_pair's_order": {"agree": 1, "disagree": 0}}, "PBEsol against r²SCAN+rVV10": {"on_each_member's_sign": {"agree": 2, "disagree": 0}, "on_each_pair's_order": {"agree": 1, "disagree": 0}, "mean_difference": 4.35, "mean_absolute_difference_as_percent_of_the_mean_size": 10.1, "mean_absolute_difference_in_changes_between_members_as_percent_of_their_mean_size": 10.9}, "LDA against r²SCAN+rVV10": {"on_each_member's_sign": {"agree": 2, "disagree": 0}, "on_each_pair's_order": {"agree": 1, "disagree": 0}, "mean_difference": -2.0, "mean_absolute_difference_as_percent_of_the_mean_size": 4.6, "mean_absolute_difference_in_changes_between_members_as_percent_of_their_mean_size": 31.3}}}, {"quantity": "the gap, in eV", "methods_and_checks": ["DFT in VASP at 0 K, in small ordered cells, from structures that the learned potential PET-MAD proposed. Each functional has its own relaxations, but for the hybrids and any G₀W₀, which are on the r²SCAN+rVV10 structures. Of the checks against measurements that bear on such cells, HSE06 passed 1 and missed none, as the members' records say. A doped cell is one arrangement in one shape of cell, either of which can decide the sign of a change."], "members": [{"member": "Nb", "note": "As the cell repeats, its added Zn and Nb atoms form endless sheets of sites under 4 Å apart.", "r²SCAN+rVV10": 2.64, "PBEsol": 2.25, "LDA": 2.17, "HSE06": 3.86, "dielectric-dependent hybrid": 4.21}, {"member": "Ta", "note": "As the cell repeats, its added Zn and Ta atoms form endless sheets of sites under 4 Å apart.", "r²SCAN+rVV10": 3.01, "PBEsol": 2.55, "LDA": 2.45, "HSE06": 4.22, "dielectric-dependent hybrid": 4.62}], "agreement": {"margin": 0.02, "all methods": {"on_each_member's_sign": {"agree": 2, "disagree": 0}, "on_each_pair's_order": {"agree": 1, "disagree": 0}}, "PBEsol against r²SCAN+rVV10": {"on_each_member's_sign": {"agree": 2, "disagree": 0}, "on_each_pair's_order": {"agree": 1, "disagree": 0}, "mean_difference": -0.425, "mean_absolute_difference_as_percent_of_the_mean_size": 15.0, "mean_absolute_difference_in_changes_between_members_as_percent_of_their_mean_size": 18.9}, "LDA against r²SCAN+rVV10": {"on_each_member's_sign": {"agree": 2, "disagree": 0}, "on_each_pair's_order": {"agree": 1, "disagree": 0}, "mean_difference": -0.515, "mean_absolute_difference_as_percent_of_the_mean_size": 18.2, "mean_absolute_difference_in_changes_between_members_as_percent_of_their_mean_size": 24.3}, "HSE06 against r²SCAN+rVV10": {"on_each_member's_sign": {"agree": 2, "disagree": 0}, "on_each_pair's_order": {"agree": 1, "disagree": 0}, "mean_difference": 1.21, "mean_absolute_difference_as_percent_of_the_mean_size": 43.0, "mean_absolute_difference_in_changes_between_members_as_percent_of_their_mean_size": 2.7}, "dielectric-dependent hybrid against r²SCAN+rVV10": {"on_each_member's_sign": {"agree": 2, "disagree": 0}, "on_each_pair's_order": {"agree": 1, "disagree": 0}, "mean_difference": 1.59, "mean_absolute_difference_as_percent_of_the_mean_size": 56.3, "mean_absolute_difference_in_changes_between_members_as_percent_of_their_mean_size": 10.8}}}]}